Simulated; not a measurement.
{"formula": "Al(TeO3)F", "space_group": "P2_1/c", "property": "Seebeck coefficient against doping and temperature", "of": {"carriers": "electrons"}, "method": {"name": "Boltzmann equation at a constant relaxation time, on r²SCAN's bands with spin–orbit coupling", "program": "The DFT code and BoltzTraP2 26.3.1", "known_error": "In our only tests with gaps over 1 eV in r²SCAN, on three oxides and TiCoSb, whose gaps reach 2.2 eV, it fell short of all 14 measured coefficients, typically by a third. Our checks add no k-points between the lines that a note describes, so a value can occasionally be off by several times what they show, above all where many bands cross near an edge, as in a supercell."}, "notes": ["Each mass is that of one parabolic band with as many electrons and the same conductivity or Seebeck coefficient.", "The values without an axis are for grains of all orientations side by side. In so low a symmetry the axes are the conductivity's principal ones, which are found anew at each doping and temperature.", "While one sign of carrier conducts, the coefficient depends on how the relaxation time changes with energy, and not on its length. The second set of values has scattering in proportion to the density of states, which in doped crystals missed measurements by more, nearly always falling short, and sometimes had the wrong sign.", "Doping only moves the Fermi level in the static crystal's bands, which is crude at 10²¹ per cm³. Phonon drag and polarons are left out, and whether the crystal can be so doped or so heated isn't calculated.", "The remaining notes are on the crystal's structure and ground state.", "The gap in r²SCAN is typically 20 to 30% too narrow, by our tests.", "With spin–orbit coupling a gap in r²SCAN is usually too narrow, so it needn't be nearer the real one than the gap without."], "caution": "Some of these results are doubtful; see the notes after them.", "values": {"net_doping_per_cm3": [1e+18, 1e+19, 1e+20, 1e+21], "seebeck_coefficient_microvolt_per_K": {"300 K": [-656, -458, -266, -112], "600 K": [-746, -548, -351, -162], "900 K": [-787, -588, -390, -195]}, "seebeck_coefficient_with_scattering_by_density_of_states_microvolt_per_K": {"300 K": [-599, -402, -209, -67], "600 K": [-696, -498, -302, -130], "900 K": [-752, -554, -357, -172]}, "seebeck_coefficient_by_axis_microvolt_per_K": {"best conducting": {"300 K": [-650, -452, -259, -110], "600 K": [-744, -546, -350, -162], "900 K": [-786, -587, -389, -194]}, "second": {"300 K": [-641, -443, -248, -92], "600 K": [-732, -534, -337, -155], "900 K": [-786, -587, -390, -201]}, "third": {"300 K": [-736, -538, -347, -143], "600 K": [-777, -578, -379, -168], "900 K": [-792, -593, -394, -189]}}, "conductivity_over_relaxation_time_1e18_per_ohm_m_s": {"300 K": [0.011, 0.11, 1.1, 10], "600 K": [0.01, 0.1, 1.0, 9.5], "900 K": [0.0091, 0.091, 0.9, 8.5]}, "conductivity_over_relaxation_time_by_axis_1e18_per_ohm_m_s": {"best conducting": {"300 K": [0.02, 0.2, 2.0, 18], "600 K": [0.018, 0.17, 1.7, 16], "900 K": [0.016, 0.16, 1.5, 15]}, "second": {"300 K": [0.01, 0.1, 1.0, 7.8], "600 K": [0.008, 0.08, 0.78, 6.8], "900 K": [0.0069, 0.068, 0.68, 6.3]}, "third": {"300 K": [0.0035, 0.035, 0.37, 5.9], "600 K": [0.0049, 0.049, 0.5, 5.4], "900 K": [0.0048, 0.048, 0.48, 4.7]}}, "fermi_level_above_the_conduction_band_bottom_eV": {"300 K": [-0.13, -0.07, -0.01, 0.09], "600 K": [-0.32, -0.2, -0.08, 0.06], "900 K": [-0.53, -0.36, -0.18, 0.03]}, "conductivity_mass_in_electron_masses": {"300 K": [2.5, 2.5, 2.5, 2.7], "600 K": [2.8, 2.8, 2.8, 3.0], "900 K": [3.1, 3.1, 3.1, 3.3]}, "seebeck_mass_in_electron_masses": {"300 K": [3.5, 3.5, 3.6, 4.1], "600 K": [3.5, 3.5, 3.5, 3.4], "900 K": [3.2, 3.2, 3.2, 3.1]}, "highest_power_factor_over_relaxation_time_1e10_W_per_m_K2_s": {"300 K": 13, "600 K": 25, "900 K": 32}, "doping_at_that_power_factor_per_cm3": {"300 K": 9e+20, "600 K": 9e+20, "900 K": 1e+21}, "seebeck_coefficient_at_that_power_factor_microvolt_per_K": {"300 K": -119, "600 K": -171, "900 K": -195}, "gap_of_these_bands_eV": 4.5}, "structure": {"cell": {"a": 5.051, "b": 4.874, "c": 12.365, "beta": 106.39}, "sites": [["Al", "4e", 0.1043, 0.2466, 0.0669], ["Te", "4e", 0.3225, 0.1925, 0.8316], ["O", "4e", 0.0752, 0.0758, 0.696], ["O", "4e", 0.1102, 0.0627, 0.9296], ["O", "4e", 0.4507, 0.1245, 0.1504], ["F", "4e", 0.226, 0.5596, 0.0105]], "relaxed_in": "r²SCAN", "starting_structure": "a guess, made by putting other elements into another crystal's structure, and relaxing or resizing it with learned potentials"}, "ground_state": {"method": "r²SCAN", "program": "dft", "energy_above_hull_meV_per_atom": 0, "magnetic_order": "none"}, "notes_on_the_results": {"notes": ["The bands have a gap of 4.50 eV, against a gap of 4.61 eV without spin–orbit coupling.", "Within 0.3 eV of their bottom, the conduction bands have minima at the zone-boundary point k = (0, 0.5, 0.5) (one valley) and at a point near k = (0.19, 0, 0.08) (2 valleys, 0.08 eV higher). Here k is in the reciprocal axes of the conventional cell. Valleys with a barrier of under 15 meV between them count as one. Where two bands cross, the interpolation can make the crossing look like a valley.", "The sums count the calculated bands' states within 1.2 eV of the band edges, with BoltzTraP2's limit on the Fermi function's argument (fd._FD_XMAX) set to 60. For the second set, our script finds the mean squared velocity at each energy in bins of 0.005 meV, on up to eight randomly shifted k-meshes.", "BoltzTraP2 interpolated the bands from 2,010 k-points that symmetry leaves distinct, and misses further points near the edges by about 1 meV. The crystal's lattice planes lie up to 11.9 Å apart, so each k-point near a band edge was put on a line of 16 across the zone, at right angles to those planes. As a check, the sums were repeated with lines of half as many, and with a Fourier series that is smoother from one line to the next, each time with other random shifts. That changes the given tables of Seebeck coefficients and conductivities by 2% or less, with a coefficient's size taken as at least 86 μV/K and at most 500.", "The highest power factor is sought among the dopings of 10¹⁷ to 10²¹ per cm³ that give the coefficient the carriers' own sign, and leave the Fermi level within 0.5 eV of the gap. At 900 K it is still rising at one of those limits."]}, "run_times": {"this_property": ["r²SCAN+SOC single point with band energies, 3 runs (24 atoms, 32 k-points): from 21 s (bands at 39 k-points) to 80 s (bands at 165 k-points) on 16 vCPUs (AMD EPYC), summing to 2.2 min.", "r²SCAN+SOC single point with band energies, 8 runs (24 atoms, 32 k-points): from 75 s to 5.8 min (both of those: bands at 221 k-points) on 16 vCPUs (Intel Xeon), summing to 22 min.", "BoltzTraP2, band interpolation and Boltzmann transport, 3 runs (24 atoms, 13 bands): from 29 s (1,010 irreducible k-points) to 62 s (2,010 irreducible k-points) on 4 vCPUs (AMD EPYC), summing to 2.4 min.", "BoltzTraP2, band interpolation and search for valleys (24 atoms, 13 bands, 246 irreducible k-points): 3 s on 4 vCPUs (AMD EPYC).", "Together these used 6.6 vCPU-hours."]}}